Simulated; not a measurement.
{"formula": "Ba7Ga(BO3)6", "space_group": "R-3", "property": "electric field gradients and quadrupole couplings", "method": {"name": "r²SCAN", "program": "dft", "known_error": "In our tests on 74 crystals, none a known magnet or with a U, 83 quadrupole couplings lay typically 10% from the measured ones, but small ones can be far off, and in four salts with nearly degenerate d orbitals Fe's Mössbauer splittings were mostly 1.6 to 3 times too large."}, "notes": ["The gradients are for atoms at rest. Vzz is the tensor's principal value of largest size. A coupling is the size of eQVzz/h, for the isotope's tabulated quadrupole moment Q (Stone, IAEA, INDC(NDS)-0833, 2021). A site's number counts its element's sites in the structure's order.", "The gradients are those of the magnetic state, whose order, uneven filling of the orbitals or slight distortion can give a site a gradient or an asymmetry that the structure's symmetry forbids. Where it makes a site's atoms differ, the largest is given. An NQR line leaves out the hyperfine field of that order, which would split it.", "The remaining notes are on the crystal's structure and ground state.", "Without a U, r²SCAN can turn an insulating oxide or halide with moments into a metal.", "r²SCAN can give a metal moments that are too large, or that the real one lacks, and can choose the wrong order."], "caution": "Some of these results are doubtful; see the notes after them.", "structure": {"cell": {"a": 13.039, "c": 9.58}, "sites": [["Ba", "3a", 0, 0, 0], ["Ba", "18f", 0.042, 0.4711, 0.2999], ["Ga", "3b", 0, 0, 0.5], ["B", "18f", 0.0582, 0.19, 0.2551], ["O", "18f", 0.0069, 0.2529, 0.2062], ["O", "18f", 0.0359, 0.1463, 0.3913], ["O", "18f", 0.0388, 0.8647, 0.1728]], "relaxed_in": "r²SCAN", "starting_structure": "a guess, made by putting other elements into another crystal's structure, and relaxing or resizing it with learned potentials"}, "values": {"sites": {"Ba1": {"Vzz_1e21_V_per_m2": -8.84, "asymmetry": 0.0, "isotope": "137Ba", "quadrupole_coupling_size_MHz": 50.4, "highest_NQR_line_MHz": 25.2}, "Ba2": {"Vzz_1e21_V_per_m2": -13.6, "asymmetry": 0.62, "isotope": "137Ba", "quadrupole_coupling_size_MHz": 77.3, "highest_NQR_line_MHz": 41.0}, "Ga": {"Vzz_1e21_V_per_m2": 0.53, "asymmetry": 0.0, "Vzz_axis": "along c", "isotope": "69Ga", "quadrupole_coupling_size_MHz": 2.21, "highest_NQR_line_MHz": 1.1}, "B": {"Vzz_1e21_V_per_m2": 2.59, "asymmetry": 0.18, "isotope": "11B", "quadrupole_coupling_size_MHz": 2.55, "highest_NQR_line_MHz": 1.28}, "O1": {"Vzz_1e21_V_per_m2": -3.94, "asymmetry": 0.8, "isotope": "17O", "quadrupole_coupling_size_MHz": 2.44, "highest_NQR_line_MHz": 0.667}, "O2": {"Vzz_1e21_V_per_m2": 6.89, "asymmetry": 0.64, "isotope": "17O", "quadrupole_coupling_size_MHz": 4.26, "highest_NQR_line_MHz": 1.2}, "O3": {"Vzz_1e21_V_per_m2": 4.15, "asymmetry": 0.97, "isotope": "17O", "quadrupole_coupling_size_MHz": 2.57, "highest_NQR_line_MHz": 0.682}}}, "ground_state": {"method": "r²SCAN", "program": "dft", "energy_above_hull_meV_per_atom": 10, "magnetic_order": "ferromagnetic", "kind_of_order_is_decided_in_this_method": false}, "notes_on_the_results": {"notes": ["By Löwdin's projections, Ga's p orbital along the axis of Vzz holds 0.41 electrons, and the two across it 0.44 each on average. These counts move charge from anions to cations, so they compare only between sites with like neighbours, and to about 0.03 electron. In our tests an imbalance of under 0.2 electron followed the gradient poorly.", "At Ba1, Ba2, B, O1, O2 and O3, a coarser mesh of k-points may change the gradient by up to a quarter, or by 0.04 × 10²¹ V/m² where it is small.", "Where the asymmetry is near 1, Vzz's sign and axis say little.", "The remaining notes are on the crystal's structure and ground state.", "The magnetic order is undecided, since no order with opposed spins was tried.", "The ground state's Fermi level lies less than 0.1 eV below a gap of about 4.8 eV, with 1 hole between them for every 32 atoms. A functional without exact exchange, or a high symmetry, can spread out a carrier that the real crystal traps."]}, "run_times": {"this_property": ["r²SCAN single point with electric field gradients, 2 runs (32 atoms, spin-polarised): 42 s (5×5×5 k-mesh) and 77 s (208 k-points) on 16 vCPUs (AMD EPYC).", "r²SCAN single point (32 atoms, 6×6×6 k-mesh, spin-polarised): 96 s on 16 vCPUs (AMD EPYC).", "Together these used 57 vCPU-minutes."]}}